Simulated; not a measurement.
{"formula": "BaSrYNbO6", "space_group": "F-43m", "property": "elastic stiffness", "method": {"name": "r²SCAN, from the stresses under small strains with the atoms relaxed, at 0 K", "program": "dft", "known_error": "In our tests of r²SCAN on semiconductors and insulators without moments, the bulk modulus was typically 6% from the measured one (167 crystals), and the shear modulus 4%, mostly too high (57)."}, "notes": ["The remaining notes are on the crystal's structure and ground state.", "In a wide-gap oxide of Ti, V, Nb, Ta, Mo or W, the gap in r²SCAN is typically 0 to 15% below the measured edge of absorption, by our tests."], "caution": "Some of these results are doubtful; see the notes after them.", "values": {"bulk_modulus_GPa": null, "shear_modulus_GPa": null, "young_modulus_GPa": null, "poisson_ratio": null, "elastically_stable": null, "elastic_constants_GPa": null, "density_g_per_cm3": 5.63}, "structure": {"cell": {"a": 8.404}, "sites": [["Ba", "4a", 0, 0, 0], ["Sr", "4b", 0.5, 0.5, 0.5], ["Y", "4c", 0.25, 0.25, 0.25], ["Nb", "4d", 0.75, 0.75, 0.75], ["O", "24g", 0.5136, 0.25, 0.25]], "relaxed_in": "r²SCAN", "starting_structure": "a calculated one from the Materials Project"}, "ground_state": {"method": "r²SCAN", "program": "dft", "energy_above_hull_meV_per_atom": 38, "magnetic_order": "none"}, "notes_on_the_results": {"notes": ["A strain of about 1% moves atoms by up to 0.27 Å, too far for the stresses to be taken as linear in it, so there are no reliable elastic constants. The crystal is very soft along that motion, or unstable. Atoms of the site Sr move furthest, one of them roughly along b, under the strain ε₂ = +1%, ε₅ = +1.5%.", "A linear fit to the stresses all the same gives, in GPa, C₁₁ = 255, C₁₂ = 73.8, C₄₄ = 13.6 (atoms relaxed under strains of about 1%). Hill's mean of those gives a bulk modulus of 134 GPa and a shear modulus of 32.6 GPa. These numbers may be far off, and don't count as results.", "The remaining notes are on the crystal's structure and ground state.", "Another structure of this formula, one from the Materials Project in space group P-1, lies 25 meV per atom below the crystal."]}, "run_times": {"this_property": ["r²SCAN relaxation in a fixed cell for the elastic constants, 2 runs (10 atoms, 5×5×5 k-mesh, 8 steps): 73 s to 1.7 min each on 4 vCPUs (Intel Xeon)."]}}